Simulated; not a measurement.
{"formula": "La3Nb2N5Se2", "space_group": "I4/mmm", "property": "Bader charges", "method": {"name": "r²SCAN, with Bader's analysis of the density", "program": "our DFT code", "known_error": "In our tests on over 100 crystals, our DFT code's and VASP's mean charges of an element differed by 0.01 e in the median, and by about 0.3 e at most, in perchlorates, where our DFT code's match a calculation with all the electrons."}, "notes": ["Sites are numbered by element in the order of the structure's list, and are given only where an element's atoms differ by 0.05 e or more.", "A Bader charge is not an oxidation state: in a salt it's usually smaller, and in an alloy it also counts how the atoms share the space.", "Our own script averages the atoms' charges, and gives any maximum of the density on a bond between two like atoms of a non-metal or metalloid to those atoms."], "caution": "The crystal's structure or ground state is in some doubt; see the notes after the results.", "values": {"mean_charges_e": {"La": 1.93, "Nb": 2.41, "N": -1.64, "Se": -1.21}, "charges_of_unlike_sites_e": {"La1": 1.98, "La2": 1.9}, "mean_basin_volumes_Å3": {"La": 19.3, "Nb": 9.9, "N": 13.5, "Se": 29.4}}, "structure": {"cell": {"a": 4.118, "c": 24.051}, "sites": [["La", "2a", 0, 0, 0], ["La", "4e", 0, 0, 0.1608], ["Nb", "4e", 0, 0, 0.419], ["N", "2b", 0, 0, 0.5], ["N", "8g", 0, 0.5, 0.0891], ["Se", "4e", 0, 0, 0.2979]], "relaxed_in": "r²SCAN", "starting_structure": "a calculated one from the Alexandria database"}, "ground_state": {"method": "r²SCAN", "program": "our DFT code", "energy_above_hull_meV_per_atom": 0, "magnetic_order": "none"}, "notes_on_the_results": {"notes": ["The remaining notes are on the crystal's structure and ground state.", "In r²SCAN, a gap as narrow as this crystal's is often half the real one, or less."]}, "run_times": {"this_property": ["Our DFT code, r²SCAN single point with Bader charges (12 atoms, 576 k-points): 27 s on 4 vCPUs (AMD EPYC)."]}}